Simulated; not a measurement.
{"what": "The least recoil energy that knocks H off a surface, as in sputtering and in the ion step of plasma atomic layer etching", "surface": "Si(100)-(2×1), with one H on each dimer atom, then modified (added HF: 1 in the cell, or 0.8 per nm²)", "kick": "It's given to the H atom, along the outward normal.", "series": "Other records change the material, its ending, the modifier, its coverage, the kicked atoms or the angle.", "method": "Born–Oppenheimer molecular dynamics in plane-wave PAW DFT, with r²SCAN in VASP, a cutoff of 400 eV and no dipole correction. It has a shifted 2×2 mesh, Gaussian smearing of 0.08 eV, whose free energy it follows, and the PAW files F, H and Si.", "search": "The kicked atoms are given one common velocity, and the rest start still, at 0 K. Velocity Verlet moves them on VASP's forces, with no thermostat and a time step that keeps each move under about 0.1 Å. As bonds stretch, the electrons are solved again from spin-polarised starts, and a lower state is taken. A trial near the threshold then goes back to about where that state became the lower. The energy that it still gains is added to the outward motion of the kicked atoms and their ligands. A trial ends once the leading atom has turned back, or has come clear, with whatever it carries, by 2.5 Å more than the covalent radii's sum and at least 4 Å, or by 0.8 Å less once it's over the whole slab and pulled by under 0.2 eV/Å. One that does neither in 1.6 ps or 700 steps, or that nears the slab's next image, counts as not leaving. One that is clear counts as leaving if it has energy to spare. That is its kinetic energy along the normal, less the binding that remains and the numerical drift of the total energy, of which a hot molecule, or one with atoms that weren't kicked, is charged only its rise's share. The binding comes from the slab and the fragment calculated apart, each neutral and as it stands. Kicks are tried until one that takes it off and one that doesn't lie within 6%. That assumes that a stronger kick never does less, which can fail where the atom runs into others or can take them with it. Where that seemed likely, a weaker kick was tried too.", "limits": "This is one site and one direction, and counts only the first flight. What leaves is taken to be neutral, and the electrons stay in their lowest state that was found. Their total spin is free to change, which a real flight may be too quick for, and would then cost more. There are no vibrations, which would spread the threshold, and no spin–orbit coupling, which would lower it for a heavy open-shell atom. It isn't the ion energy at which sputtering begins, since an ion passes on only part of its energy, and that has to be turned outwards.", "check_against_measurements": "Three thresholds in r²SCAN were checked against electron-beam damage. A threshold's largest part is the energy to free an atom, which was checked by 24 elements' cohesive energies, without zero-point or spin–orbit terms. In r²SCAN those are a mean of 0.36 eV (6%) off, and the differences between elements 0.51 eV (25%), of which 94% have the right sign. The three thresholds meet the marks that were set beforehand, but those differences miss theirs, of 20%, so a comparison between elemental solids is rough. Its bonds to other elements weren't checked.", "slab": "FH₂₅Si₅₆, over 118 Å². The slab was cut from the bulk crystal, with 7 atomic layers and an H-capped back. The lowest 2 layers and their H are held. Of the surface before its modification: This is the flat monohydride, whereas a wafer that was last cleaned in HF is rougher and richer in H. The modified layer is the lowest, in r²SCAN+rVV10 in our DFT code, of those that learned potentials proposed after 3,986 trial structures. A plasma leaves a layer that is less ordered, and often thicker. Its lattice is r²SCAN+rVV10's, from our DFT code. Its free atoms were relaxed in r²SCAN in VASP, to a largest force of 0.04 eV/Å.", "threshold_in_r²SCAN": {"eV": 3.61, "between_eV": [3.512, 3.705], "found": "as the middle of those two kicks, to within 2.7%", "the_H_leaves_just_above_it_as": "H", "ratio_to_the_frozen_removal_energy": 1.03}, "the_kicked_atoms": {"about": "In r²SCAN, before the kick. Bonds are judged by distance, up to 1.25 times the covalent radii's sum, but none is counted between a compound's cations, and only one for an H on a non-metal. Bader's charges scatter by about 0.1 e between like atoms, and divide a bond between the host's own atoms unreliably.", "kicked_mass_Da": 1.0, "depth_of_the_H_under_the_highest_atom_Å": 0.01, "bonds_to_the_rest_Å": {"H–Si": [1.49]}, "Bader_charges_e": {"the_kicked_H": -0.61, "mean_of_the_atoms_that_hold_it": {"Si": 0.58}}, "the_slab's_gap_on_these_k_points_eV": 1.75}, "frozen_removal_energy": {"about": "The energy to take the kicked atoms far away with every atom frozen, theirs and the slab's, as single points on the r²SCAN structure. The slab and the free atoms are each neutral, and each the lowest that a few starting spins led to. The other methods start from r²SCAN's electronic states, and only rVV10 has long-range dispersion. Nothing relaxes, so it's more than a desorption energy.", "eV": {"r²SCAN": 3.51, "r²SCAN+rVV10": 3.52, "PBEsol": 3.51, "RPBE": 3.35, "HSE06": 3.49}, "the_methods": "agree that it costs energy", "spread_eV": 0.17, "spread_%_of_r²SCAN's": 4.7, "moments_in_r²SCAN_μB": {"free H": 1, "the slab that is left": 1.0}}, "trials_in_r²SCAN": [{"kick_eV": 3.512, "outcome": "the H turned back", "after_fs": 40, "steps_calculated": 45, "highest_rise_Å": 2.19, "gained_by_changes_of_spin_state_eV": 0.03, "drift_of_the_total_energy_%_of_the_kick": -0.2}, {"kick_eV": 3.705, "outcome": "H leaves", "after_fs": 20, "steps_calculated": 33, "highest_rise_Å": 2.37, "kinetic_energy_along_the_normal_eV": 0.17, "binding_that_remains_eV": 0.08, "spare_eV": 0.09, "gained_by_changes_of_spin_state_eV": 0.03, "drift_of_the_total_energy_%_of_the_kick": -0.1}, {"kick_eV": 5.208, "outcome": "H leaves", "after_fs": 10, "steps_calculated": 26, "highest_rise_Å": 2.31, "kinetic_energy_along_the_normal_eV": 1.73, "binding_that_remains_eV": 0.09, "spare_eV": 1.64, "gained_by_changes_of_spin_state_eV": 0.01, "drift_of_the_total_energy_%_of_the_kick": -0.1}], "the_slowest_flight_that_left": {"about": "In r²SCAN, after the kick of 3.705 eV. The rise, the kinetic energy and the pull are along the normal, for the centre of mass of the kicked atoms with any ligands that hung on them, less any that have broken away. Their moment is that within the PAW spheres, which hold only part of it.", "columns": ["fs", "rise_Å", "kinetic_energy_eV", "the_cell's_potential_energy_eV", "pull_back_eV_per_Å", "moment_μB"], "rows": [[2.13, 0.53, 2.61, 1.09, 2.9, 0.0], [4.93, 1.05, 1.19, 2.47, 2.4, 0.0], [9.13, 1.56, 0.52, 3.11, 0.81, 0.32], [15.16, 2.05, 0.25, 3.37, 0.34, 0.36]], "hardest_pull_eV_per_Å": 2.91, "at_a_rise_of_Å": 0.62, "as_H_comes_clear": {"angle_from_the_normal_deg": 27, "kinetic_energy_of_its_sideways_motion_eV": 0.05, "kinetic_energy_of_the_slab_eV": 0.03, "largest_move_of_an_atom_of_the_slab_Å": 0.08}}, "least_energy_of_a_particle_that_could_give_the_kick": {"about": "By the kinematics of one elastic head-on collision, from the r²SCAN threshold. They hold only for one direct hit from behind the atom, as by an electron that has crossed a thin foil, and aren't thresholds for a plasma's ions.", "an_ion_eV": {"He": 5.61, "Ne": 19.9, "Ar": 37.6, "Kr": 76.8, "Xe": 119.0}, "an_electron_keV": 1.66}, "tests_of_the_method": {"The frozen removal energy in r²SCAN on a Γ-centred 3×3 mesh": {"eV": 3.51, "difference_eV": 0.0, "difference_%": 0.0}}, "structure": {"about": "In Å, with atoms counted from 0.", "cell": [[10.872, 0.0, 0.0], [0.0, 10.872, 0.0], [0.0, 0.0, 24.4]], "symbols": ["Si", "Si", "Si", "Si", "Si", "Si", "Si", "Si", "Si", "Si", "Si", "Si", "Si", "Si", "Si", "Si", "H", "H", "H", "H", "H", "H", "H", "H", "H", "H", "H", "H", "H", "H", "H", "H", "Si", "Si", "Si", "Si", "Si", "Si", "Si", "Si", "Si", "Si", "Si", "Si", "Si", "Si", "Si", "Si", "Si", "Si", "Si", "Si", "Si", "Si", "Si", "Si", "Si", "Si", "Si", "Si", "Si", "Si", "Si", "Si", "Si", "Si", "Si", "Si", "Si", "Si", "Si", "Si", "H", "H", "H", "H", "H", "H", "H", "H", "F", "H"], "positions": [[5.436, 5.436, 2.928], [8.154, 8.154, 2.928], [5.436, 0.0, 2.928], [8.154, 2.718, 2.928], [0.0, 5.436, 2.928], [2.718, 8.154, 2.928], [0.0, 0.0, 2.928], [2.718, 2.718, 2.928], [9.513, 6.795, 4.287], [1.359, 9.513, 4.287], [9.513, 1.359, 4.287], [1.359, 4.077, 4.287], [4.077, 6.795, 4.287], [6.795, 9.513, 4.287], [4.077, 1.359, 4.287], [6.795, 4.077, 4.287], [4.63, 4.63, 2.006], [6.242, 6.242, 2.006], [7.348, 7.348, 2.006], [8.959, 8.959, 2.006], [4.632, 10.068, 2.0], [6.239, 0.804, 2.0], [7.35, 1.914, 2.0], [8.957, 3.522, 2.0], [0.804, 6.239, 2.0], [10.068, 4.632, 2.0], [3.522, 8.957, 2.0], [1.914, 7.35, 2.0], [0.806, 0.806, 2.006], [10.066, 10.066, 2.006], [1.912, 1.912, 2.006], [3.524, 3.524, 2.006], [8.169, 5.432, 5.643], [0.025, 8.129, 5.644], [8.128, 0.025, 5.644], [10.855, 2.723, 5.643], [2.696, 5.457, 5.641], [5.43, 8.17, 5.643], [2.721, 10.856, 5.643], [5.459, 2.695, 5.641], [1.362, 6.792, 7.081], [4.076, 9.513, 7.04], [1.332, 1.333, 6.961], [4.078, 4.076, 6.915], [6.82, 6.822, 6.961], [9.513, 9.513, 6.915], [6.792, 1.362, 7.084], [9.512, 4.078, 7.04], [-0.004, 5.406, 8.451], [2.749, 8.158, 8.45], [-0.044, -0.039, 8.298], [2.715, 2.714, 8.231], [5.441, 5.439, 8.231], [8.193, 8.198, 8.298], [5.406, -0.01, 8.452], [8.164, 2.748, 8.452], [4.159, 6.718, 9.719], [6.831, 9.469, 9.733], [3.998, 1.432, 9.717], [6.722, 4.157, 9.717], [9.458, 6.828, 9.728], [1.328, 9.567, 9.728], [9.557, 1.323, 9.734], [1.436, 3.996, 9.718], [3.231, 4.924, 10.93], [5.94, 7.65, 10.947], [2.215, 0.51, 10.952], [4.931, 3.224, 10.929], [7.644, 5.94, 10.953], [11.026, 8.001, 11.023], [8.05, 10.975, 11.06], [0.505, 2.214, 10.947], [0.143, 2.597, 12.342], [8.7, 10.325, 12.222], [5.557, 8.012, 12.342], [2.598, 0.142, 12.345], [7.065, 1.089, 11.591], [8.011, 5.557, 12.345], [12.02, 7.006, 11.513], [5.295, 2.859, 12.328], [10.382, 8.648, 12.358], [2.868, 5.287, 12.33]], "held_atoms": [0, 1, 2, 3, 4, 5, 6, 7, 8, 9, 10, 11, 12, 13, 14, 15, 16, 17, 18, 19, 20, 21, 22, 23, 24, 25, 26, 27, 28, 29, 30, 31], "kicked_atoms": [75], "direction_of_the_kick": [0, 0, 1], "moves_of_over_0.2_Å_by_the_end_of_the_trial_at_3.705_eV": {"H 75": [-0.36, 0.36, 2.37]}}, "run_times": ["r²SCAN relaxation in VASP (82 atoms): 399 s on 32 vCPUs (AMD EPYC).", "single point in VASP (r²SCAN), 6 runs (81 to 82 atoms): 43 to 351 s each on 32 vCPUs (AMD EPYC, Intel Xeon).", "single points of a free atom or molecule in VASP, in several spin states (r²SCAN) (1 atoms): 19 s on 16 vCPUs (Intel Xeon).", "a leg of a r²SCAN trajectory in VASP, 3 runs (82 atoms): 1,968 to 2,721 s each on 32 vCPUs (AMD EPYC).", "single points in VASP (r²SCAN, r²SCAN+rVV10, PBEsol, RPBE), 2 runs (81 to 82 atoms): 122 to 209 s each on 32 vCPUs (AMD EPYC, Intel Xeon).", "single points of a free atom or molecule in VASP, in several spin states (r²SCAN, r²SCAN+rVV10, PBEsol, RPBE) (1 atoms): 44 s on 16 vCPUs (Intel Xeon).", "r²SCAN single point in VASP, with Bader's charges by critic2 (82 atoms): 100 s on 32 vCPUs (AMD EPYC).", "single points in VASP (r²SCAN, HSE06), 2 runs (81 to 82 atoms): 764 to 988 s each on 32 vCPUs (AMD EPYC).", "single points of a free atom or molecule in VASP, in several spin states (r²SCAN, HSE06) (1 atoms): 64 s on 16 vCPUs (AMD EPYC)."]}